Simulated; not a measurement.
{"formula": "Pd2PtAu", "space_group": "R3m", "property": "electric field gradients and quadrupole couplings", "method": {"name": "r²SCAN", "program": "our DFT code", "known_error": "These runs use our DFT code's usual PAW data, as the ground state did."}, "notes": ["The gradients are for atoms at rest. Vzz is the tensor's principal value of largest size. A coupling is the size of eQVzz/h, for the isotope's tabulated quadrupole moment Q (Stone, IAEA, INDC(NDS)-0833, 2021). A site's number counts its element's sites in the structure's order.", "Spin–orbit coupling is left out, which can move the gradients at and beside Pt and Au. In our tests it moved some heavy elements' by next to nothing, and Bi's in Bi₂Se₃ by over half.", "We haven't compared a gradient at Pt with measurement, so the known error doesn't cover it.", "The gradients are those of the magnetic state, whose order, uneven filling of the orbitals or slight distortion can give a site a gradient or an asymmetry that the structure's symmetry forbids. Where it makes a site's atoms differ, the largest is given. An NQR line leaves out the hyperfine field of that order, which would split it.", "The remaining notes are on the crystal's structure and ground state.", "The magnetic orders were compared without spin–orbit coupling, which is strong on Pt, and can change which is lowest."], "caution": "Some of these results are doubtful; see the notes after them.", "values": {"sites": {"Pd1": {"Vzz_1e21_V_per_m2": -2.95, "asymmetry": 0.0, "isotope": "105Pd", "quadrupole_coupling_size_MHz": 47.1, "highest_NQR_line_MHz": 14.1}, "Pd2": {"Vzz_1e21_V_per_m2": -3.59, "asymmetry": 0.0, "isotope": "105Pd", "quadrupole_coupling_size_MHz": 57.3, "highest_NQR_line_MHz": 17.2}, "Pt": {"Vzz_1e21_V_per_m2": -3.73, "asymmetry": 0.0}, "Au": {"Vzz_1e21_V_per_m2": 2.22, "asymmetry": 0.0, "Vzz_axis": "along c", "isotope": "197Au", "quadrupole_coupling_size_MHz": 29.4, "highest_NQR_line_MHz": 14.7}}}, "structure": {"cell": {"a": 2.79, "c": 27.888}, "sites": [["Pd", "3a", 0, 0, 0], ["Pd", "3a", 0, 0, 0.1642], ["Pt", "3a", 0, 0, 0.4151], ["Au", "3a", 0, 0, 0.5825]], "relaxed_in": "r²SCAN", "starting_structure": "a calculated one from the Alexandria database"}, "ground_state": {"method": "r²SCAN", "program": "our DFT code", "energy_above_hull_meV_per_atom": 58, "magnetic_order": "ferromagnetic", "kind_of_order_is_decided_in_this_method": false}, "notes_on_the_results": {"notes": ["By Löwdin's projections in our DFT code, Au's d orbitals hold 9.74 electrons, and dxy + dx²−y² − (dxz + dyz)/2 − dz² is −0.01, with z along the axis of Vzz. These counts move charge from anions to cations, so they compare only between sites with like neighbours, and to about 0.03 electron. A positive imbalance makes Vzz more positive, but uneven p orbitals, which aren't counted, often outweigh it.", "The gradient at Pd1, Pd2 and Pt is what is left of large parts that cancel. In our repeats of gradients over 0.3 × 10²¹ V/m² that passed our other checks, our DFT code's and VASP's sizes differed by over a quarter at 3 of 36 sites of Pd.", "The gradient at Au is less sure than the known error says. Those of linear gold(I) were 11 to 38% too small, and those of square-planar gold(III) up to 1.9 mm/s off, most of all where the measured one is near zero.", "At Pd1, Pd2 and Pt, a coarser mesh of k-points may change the gradient by up to a quarter, or by 0.04 × 10²¹ V/m² where it is small.", "The remaining notes are on the crystal's structure and ground state.", "The magnetic order is undecided, since the lowest states are too close to rank with confidence. DFT often gives a metal weak moments that the real one lacks, so this one's may not be real.", "Spin–orbit coupling takes the ground state's largest spin moment from 0.33 to 0.18 μB."]}, "run_times": {"this_property": ["Our DFT code, r²SCAN single point with electric field gradients (4 atoms, 16,000 k-points, spin-polarised): 3.8 min on 16 vCPUs (Intel Xeon).", "Our DFT code, r²SCAN single point with electric field gradients on a coarser k-mesh as a check (4 atoms, 6,912 k-points, spin-polarised): 64 s on 16 vCPUs (Intel Xeon).", "Our DFT code, r²SCAN single point (4 atoms, 3,456 k-points, spin-polarised): 65 s on 16 vCPUs (Intel Xeon).", "Together these used 95 vCPU-minutes."]}}